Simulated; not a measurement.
{"formula": "Cu2CdSiTe2S2", "space_group": "Fmm2", "property": "point defect", "of": {"defect": "Cd vacancy"}, "method": {"name": "DD-RSH-CAM supercell at one k-point, with the atoms held where r²SCAN left them after a search in PBEsol, and corrected for its size", "program": "VASP 6.6.1, with our DFT code for the band gap and the permittivities, and pydefect 0.10.1 for the correction"}, "notes": ["Charges from +2 to −2 were calculated, in a supercell of 48 atoms whose images lie 10.7 Å apart. There, at one mean-value k-point, away from Γ, VASP relaxed eleven defect structures with PBEsol, and then, with r²SCAN, the best at each charge that the defect held. A relaxation stops, often at its first step in the second functional, once it is predicted to gain under 4 meV more in the first or 8 meV in the second, and that gain is counted. One that runs out of steps may have up to 50 meV left. The size correction (after Kumagai and Oba) uses a static permittivity of 10.9 to 12.3 by axis.", "A shallow level's depth isn't the hybrid's own, since the model takes its mass and permittivity from the study in r²SCAN.", "The remaining notes are on the crystal's structure and ground state.", "r²SCAN puts Cu's and Ag's filled d levels too high, so such a compound's gap is typically 0.6 to 1.1 eV too narrow, and can close."], "caution": "Some of these results are doubtful; see the notes after them.", "values": {"host_band_gap_eV": 1.32, "stable_charges": [0, -1, -2], "transition_levels": [{"charges": "0/-1", "above_valence_band_eV": 0.05, "below_conduction_band_eV": 1.27, "kind": "shallow acceptor"}, {"charges": "-1/-2", "above_valence_band_eV": 0.21, "below_conduction_band_eV": 1.11, "kind": "shallow acceptor"}]}, "structure": {"cell": {"a": 8.194, "b": 8.265, "c": 11.006}, "sites": [["Cu", "8b", 0.25, 0.25, 0], ["Cd", "4a", 0, 0, 0.2079], ["Si", "4a", 0, 0, 0.7114], ["Te", "8c", 0, 0.231, 0.859], ["S", "8d", 0.2143, 0, 0.5947]], "relaxed_in": "r²SCAN", "starting_structure": "a calculated one from the Open Quantum Materials Database"}, "ground_state": {"method": "r²SCAN", "program": "our DFT code", "energy_above_hull_meV_per_atom": 77, "magnetic_order": "none"}, "notes_on_the_results": {"notes": ["VASP then ran DD-RSH-CAM on two of the defect's structures and on the perfect cell, with the atoms held. Those are the states that were stable in r²SCAN or might become so, and the hybrid hasn't tested any other charge. The valence-band top is the perfect cell's highest level, moved by r²SCAN's step from its k-point to the true top, and the gap of 1.3 eV is DD-RSH-CAM's by our DFT code. These values leave out spin–orbit coupling, which narrows the ground state's gap by 0.02 eV. DD-RSH-CAM's share of exact exchange falls from 100% at short range to 11% at long range, which is the inverse of the crystal's electronic permittivity, and is half way between at 0.4 Å. In our tests DD-RSH-CAM gives Cu₂O its measured gap, but makes those of CuCl, CuBr and CuI 0.5 to 0.8 eV too wide.", "As the Fermi level rises through the gap, the defect's charge goes from 0 to −1, then −2. (0/−1) is shallow: no deeper state of its hole was found, and a hydrogen-like model with a calculated band mass of 0.53 free-electron masses binds it by roughly 0.052 eV. (−1/−2) is shallow: no deeper state of its hole was found, and a hydrogen-like model with a calculated band mass of 0.53 free-electron masses binds it by roughly 0.21 eV. No positive state was found to be stable in the gap.", "Counting from the valence-band top, the study from r²SCAN's energies, in HSE06's gap of 1.2 eV, has (0/−1) shallow, about 0.052 eV from the valence-band top by a hydrogen-like model; (−1/−2) shallow, about 0.21 eV from the valence-band top by a hydrogen-like model.", "At a charge of −2, its 2 nearest S (at first 2.65 Å away) move about 0.05 Å outwards, and its 2 nearest Te (at first 2.78 Å away) move about 0.35 Å inwards.", "In DD-RSH-CAM some of the charge is in a band at a charge of −1, so that state is left out.", "At a charge of +2 at least one starting structure didn't settle, or rearranged the whole cell, and is left out. At a charge of 0 or above, the vacancy's holes can bond the anions around it in many ways. So further starting structures brought those anions together, or moved one towards the empty site. The most promising new structures, if any, were also relaxed in r²SCAN, and count where it finds them clearly lower. A still lower one isn't ruled out.", "These further numbers aren't settled. A state at a charge of −1 isn't counted, since some of the charge is in a band. If it is counted, then by DD-RSH-CAM's own states, at −1 and −2, (−1/−2) lies 0.65 eV above the valence-band top. The energy of so spread a hole depends on the cell. At its one k-point, the perfect crystal's highest filled level lies 0.07 eV below the valence-band top, and the hole gains up to 0.20 eV by exchange with itself."], "on_the_method": {"known_error": "This sort of defect wasn't checked systematically, but donors' levels deeper than 0.1 eV were 0.4 eV from measured ones on average, and anion vacancies' 0.2 eV."}}, "run_times": {"this_property": ["Our DFT code, r²SCAN DFPT permittivity and Born charges with their ground state (8 atoms, 200 k-points, further k-points of its own for the field's response): 69 s on 16 vCPUs (AMD EPYC).", "Our DFT code, RPA@r²SCAN dielectric matrix at one q-point with its ground state (8 atoms, 4 k-points, 777 empty bands, 150 eV screening cutoff): 35 s on 16 vCPUs (Intel Xeon).", "Our DFT code, DD-RSH-CAM single point (8 atoms, 75 k-points): 74 s on 16 vCPUs (Intel Xeon).", "Our DFT code, DD-RSH-CAM's screened stand-in single point with band energies (8 atoms, 75 k-points, bands at 1 k-point): 41 s on 16 vCPUs (AMD EPYC).", "Our DFT code, r²SCAN single point (8 atoms, 4×4×4 k-mesh): 12 s on 4 vCPUs (AMD EPYC).", "Our DFT code, HSE06 single point with band energies (8 atoms, 75 k-points, bands at 1 k-point): 56 s on 16 vCPUs (AMD EPYC).", "Our DFT code, r²SCAN single point with band energies (8 atoms, 5×5×5 k-mesh, bands at 4 k-points): 17 s on 4 vCPUs (AMD EPYC).", "Our DFT code, r²SCAN DFPT Γ-point phonons, permittivity and Born charges with their ground state (8 atoms, 200 k-points, further k-points of its own for the field's response): 84 s on 16 vCPUs (AMD EPYC).", "pydefect, finite-size charge corrections, 8 runs: 2 to 3 s each on 4 vCPUs (AMD EPYC), summing to 17 s.", "Its runs, timed or not, include those on the perfect crystal, and the semilocal search for the defect's structures."]}}